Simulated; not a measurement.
{"formula": "Li2Fe3(P2O7)2", "space_group": "P2_1/c", "property": "Bader charges", "method": {"name": "r²SCAN+U (U = 2.5 eV on Fe), with Bader's analysis of the density", "program": "our DFT code", "known_error": "In our tests on over 100 crystals, our DFT code's and VASP's mean charges of an element differed by 0.01 e in the median, and by about 0.3 e at most, in perchlorates, where our DFT code's match a calculation with all the electrons."}, "notes": ["Sites are numbered by element in the order of the structure's list, and are given only where an element's atoms differ by 0.05 e or more.", "A Bader charge is not an oxidation state: in a salt it's usually smaller, and in an alloy it also counts how the atoms share the space.", "Our own script averages the atoms' charges, and gives any maximum of the density on a bond between two like atoms of a non-metal or metalloid to those atoms.", "The remaining notes are on the crystal's structure and ground state.", "In our tests on oxides, the gap in r²SCAN with a U missed measured ones by 0.5 eV on average, and was about as often too wide as too narrow.", "r²SCAN+U can choose the wrong magnetic order, or give one to a crystal that really has none."], "caution": "The crystal's structure or ground state is in some doubt; see the notes after the results.", "structure": {"cell": {"a": 7.319, "b": 7.884, "c": 9.459, "beta": 109.38}, "sites": [["Li", "4e", 0.2984, 0.089, 0.8721], ["Fe", "2a", 0, 0, 0], ["Fe", "4e", 0.1959, 0.1206, 0.5227], ["P", "4e", 0.115, 0.7081, 0.8035], ["P", "4e", 0.4048, 0.0424, 0.2763], ["O", "4e", 0.0177, 0.211, 0.8607], ["O", "4e", 0.0386, 0.5823, 0.8925], ["O", "4e", 0.1499, 0.6204, 0.3783], ["O", "4e", 0.2896, 0.104, 0.1179], ["O", "4e", 0.3175, 0.6404, 0.7997], ["O", "4e", 0.3842, 0.1621, 0.3952], ["O", "4e", 0.3875, 0.494, 0.2067]], "relaxed_in": "r²SCAN+U (U = 2.5 eV on Fe)", "starting_structure": "a calculated one from the Materials Project"}, "values": {"mean_charges_e": {"Li": 0.92, "Fe": 1.54, "P": 3.88, "O": -1.57}, "charges_of_unlike_sites_e": {"O1": -1.56, "O2": -1.55, "O3": -1.57, "O4": -1.57, "O5": -1.62, "O6": -1.57, "O7": -1.56}, "mean_basin_volumes_Å3": {"Li": 3.5, "Fe": 9.8, "P": 2.8, "O": 15.0}}, "ground_state": {"method": "r²SCAN+U", "program": "our DFT code", "energy_above_hull_meV_per_atom": 0, "magnetic_order": "antiferromagnetic"}, "notes_on_the_results": {"notes": ["The remaining notes are on the crystal's structure and ground state.", "Learned potentials relaxed some other structures of this formula and put them higher, and DFT didn't calculate them, so one may still be lower."]}, "run_times": {"this_property": ["Our DFT code, r²SCAN+U single point with Bader charges (46 atoms, 80 k-points, spin-polarised): 3.3 min on 16 vCPUs (AMD EPYC)."]}}